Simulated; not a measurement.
{"formula": "Zn2GeO4", "space_group": "R-3", "property": "relaxed structure and formation energy", "method": {"name": "r²SCAN", "program": "dft", "known_error": "On oxides and halides in our tests, it missed measured formation enthalpies by 0.07 eV per atom and volumes by 1% on average. Its competing phases and elements may have used any of our builds. Put on one zero, their energies agreed within 0.13 meV per atom in nine of ten, but about one magnetic run in fifty ended in another state."}, "notes": ["The hull is built from a list of measured and predicted phases of these elements, in the same method. Most of those were relaxed by a learned potential and then loosely by DFT, which in a few left the potential's cell as it was.", "A label such as Zn1 counts that element's sites, in the structure's order.", "The formation energy is relative to hcp Zn, diamond Ge and O₂ molecules.", "A real form can lie above another if it is made at high pressure or temperature. DFT can also misrank two forms, as r²SCAN puts rutile above anatase, and hcp Co above bcc.", "The gap in r²SCAN is typically 20 to 30% too narrow, by our tests."], "values": {"formation_energy_eV_per_atom": -1.745, "energy_above_hull_meV_per_atom": 8, "cohesive_energy_eV_per_atom": 4.34, "band_gap_eV": 2.73, "gap_is_direct": true, "least_direct_gap_eV": 2.73, "density_g_per_cm3": 4.78, "volume_Å3_per_atom": 13.28, "magnetic_order": "none", "dimensions_of_bonding": 3, "is_polar": false, "nearest_neighbours_Å": {"Ge–O": 1.75, "Zn–O": 1.94}, "neighbours": {"Zn1 and Zn2": "4 O at 1.94 to 1.98 Å [ZnO₄ tetrahedron, angles 102 to 117°]", "Ge": "4 O (2 at 1.75 and 2 at 1.76 Å) [GeO₄ tetrahedron, angles 105 to 112°]", "O1, O2, O3 and O4": "1 Ge at 1.75 to 1.76 Å and 2 Zn at 1.94 to 1.98 Å"}, "shortest_distances_of_other_pairs_Å": {"Zn–Ge": 3.17, "Zn–Zn": 3.17}, "lowest_mixture_of_other_formulas": [{"formula": "Zn2Ge3O8", "space_group": "P4_332", "share_of_atoms": 0.619, "formation_energy_eV_per_atom": -1.778, "structure_is_from": "the Materials Project"}, {"formula": "ZnO", "space_group": "P6_3mc", "share_of_atoms": 0.381, "formation_energy_eV_per_atom": -1.636, "structure_is_from": "the Materials Project"}], "energy_above_that_mixture_meV_per_atom": -21}, "measured": ["Measured at an unlisted temperature: a = 14.270 Å and c = 9.581 Å (Soviet Physics Crystallography 15, 387, 1970; COD 9014631). The relaxed volume is 1.0% smaller. In the measured cell, the relaxed fractional coordinates put every atom within 0.16 Å of its measured place.", "Measured: band gap 4.68 eV.", "Measured: band gap 4.4 eV (powder, diffuse reflectance).", "Measured: band gap 4.9 eV (300 K).", "Measured: density 4.823 g/cm³ (R-3).", "Measured: density 4.82 g/cm³ (hexagonal).", "Measured: volume 13.41 Å³/atom (diffraction)."], "structure": {"cell": {"a": 14.249, "c": 9.516}, "sites": [["Zn", "18f", 0.0215, 0.2117, 0.0843], ["Zn", "18f", 0.0243, 0.2152, 0.4172], ["Ge", "18f", 0.0196, 0.2143, 0.7498], ["O", "18f", 0.0027, 0.3279, 0.7485], ["O", "18f", 0.0842, 0.2088, 0.9037], ["O", "18f", 0.0877, 0.2106, 0.5976], ["O", "18f", 0.1015, 0.2142, 0.2501]], "relaxed_in": "r²SCAN", "before_relaxation": {"source": "a measured one from the Crystallography Open Database", "space_group": "R-3", "cell": {"a": 14.27, "c": 9.581}, "sites": [["Zn", "18f", 0.021, 0.215, 0.083], ["Zn", "18f", 0.021, 0.215, 0.417], ["Ge", "18f", 0.021, 0.215, 0.75], ["O", "18f", 0.001, 0.329, 0.75], ["O", "18f", 0.091, 0.221, 0.904], ["O", "18f", 0.091, 0.222, 0.597], ["O", "18f", 0.109, 0.223, 0.25]]}}, "notes_on_the_results": {"notes": ["DFT reaches this structure both by itself and after a learned potential has taken the relaxation's first steps. No distortion of lower symmetry was looked for, except any that an order of spins or orbitals brings, so the crystal may be unstable against one.", "Through its 4 O, each Zn shares corners with 4 Zn (Zn–O–Zn 110 to 116°) and 4 Ge. Through its 4 O, Ge shares corners with 8 Zn.", "The crystal lies 8 meV per atom above another structure of this formula, one from Alexandria in space group P4_122. That structure has a formation energy of −1.753 eV per atom and 10.4 Å³ per atom, and is listed with 28 atoms in its primitive cell. On its own mesh of k-points, that structure's gap is 2.4 eV in r²SCAN.", "The relaxed crystal is itself among the listed phases, one from the Materials Project, and the Materials Project or the COD lists a sample in its space group.", "No moments survive from a start with parallel spins.", "The band gap is direct, at Γ."]}, "run_times": {"relaxation_and_ground_state": ["The learned potential PET-MAD, first guess at the structure, which DFT may not use (42 atoms): 16 s on 4 vCPUs (AMD EPYC).", "r²SCAN single point, 3 runs (42 atoms): from 11 s (3×3×3 k-mesh, spin-polarised) to 14 s (80 k-points) on 16 vCPUs (AMD EPYC), summing to 37 s.", "r²SCAN relaxation, 2 runs (42 atoms, 3×3×3 k-mesh): 10 s (5 steps) and 12 s (4 steps) on 16 vCPUs (AMD EPYC).", "r²SCAN single point with band energies, 2 runs (42 atoms, 3×3×3 k-mesh): 9 s (bands at 3 k-points) and 23 s (bands at 47 k-points) on 16 vCPUs (AMD EPYC).", "Together these used 25 vCPU-minutes."]}}